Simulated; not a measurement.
{"formula": "Ba5As2O2", "space_group": "Fmmm", "property": "electric field gradients and quadrupole couplings", "method": {"name": "r²SCAN+rVV10", "program": "dft", "known_error": "In our tests on 74 crystals, 83 quadrupole couplings of various elements lay typically 10% from the measured ones, and within 25% four times in five, though small ones can be far off."}, "notes": ["The gradients are for atoms at rest. Vzz is the tensor's principal value of largest size. A coupling is the size of eQVzz/h, for the isotope's tabulated quadrupole moment Q (Stone, IAEA, INDC(NDS)-0833, 2021). A site's number counts its element's sites in the structure's order."], "caution": "The crystal's structure or ground state is in some doubt; see the notes after the results.", "values": {"sites": {"Ba1": {"Vzz_1e21_V_per_m2": -17.7, "asymmetry": 0.01, "isotope": "137Ba", "quadrupole_coupling_size_MHz": 101, "highest_NQR_line_MHz": 50.4}, "Ba2": {"Vzz_1e21_V_per_m2": -9.3, "asymmetry": 0.44, "isotope": "137Ba", "quadrupole_coupling_size_MHz": 53.1, "highest_NQR_line_MHz": 27.4}, "Ba3": {"Vzz_1e21_V_per_m2": -19.0, "asymmetry": 0.0, "isotope": "137Ba", "quadrupole_coupling_size_MHz": 109, "highest_NQR_line_MHz": 54.3}, "Ba4": {"Vzz_1e21_V_per_m2": -15.7, "asymmetry": 0.34, "isotope": "137Ba", "quadrupole_coupling_size_MHz": 89.8, "highest_NQR_line_MHz": 45.8}, "As": {"Vzz_1e21_V_per_m2": -4.49, "asymmetry": 0.05, "Vzz_axis": "towards a neighbouring Ba", "isotope": "75As", "quadrupole_coupling_size_MHz": 33.8, "highest_NQR_line_MHz": 16.9}, "O1": {"Vzz_1e21_V_per_m2": 4.88, "asymmetry": 0.08, "isotope": "17O", "quadrupole_coupling_size_MHz": 3.02, "highest_NQR_line_MHz": 0.905}, "O2": {"Vzz_1e21_V_per_m2": -1.17, "asymmetry": 0.44, "isotope": "17O", "quadrupole_coupling_size_MHz": 0.724, "highest_NQR_line_MHz": 0.21}}}, "structure": {"cell": {"a": 10.303, "b": 10.439, "c": 21.381}, "sites": [["Ba", "8f", 0.25, 0.25, 0.25], ["Ba", "8h", 0, 0.1749, 0], ["Ba", "8i", 0, 0, 0.2383], ["Ba", "16n", 0.2251, 0, 0.3911], ["As", "16m", 0, 0.2343, 0.3565], ["O", "8d", 0.25, 0, 0.25], ["O", "8g", 0.1747, 0, 0]], "relaxed_in": "r²SCAN+rVV10", "starting_structure": "a calculated one from the Alexandria database"}, "ground_state": {"method": "r²SCAN+rVV10", "program": "dft", "energy_above_hull_meV_per_atom": 31, "magnetic_order": "none"}, "notes_on_the_results": {"notes": ["Among the atoms of As, Vzz lies along 2 different directions.", "By Löwdin's projections, As's p orbital along the axis of Vzz holds 1.37 electrons, and the two across it 1.34 each on average. These counts move charge from anions to cations, so they compare only between sites with like neighbours, and to about 0.03 electron. In our tests an imbalance of under 0.2 electron followed the gradient poorly.", "The remaining notes are on the crystal's structure and ground state.", "Another structure of this formula, one from OQMD in space group Ima2, lies 10 meV per atom below the crystal.", "At its size, the gap in r²SCAN+rVV10 is typically 20 to 40% too narrow, by our tests, and can be under half the real one."]}, "run_times": {"this_property": ["r²SCAN+rVV10 single point with electric field gradients (18 atoms, 75 k-points): 21 s on 16 vCPUs (AMD EPYC).", "r²SCAN+rVV10 single point (18 atoms, 75 k-points): 19 s on 16 vCPUs (AMD EPYC).", "Together these used 11 vCPU-minutes."]}}